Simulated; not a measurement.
{"material": "amorphous B₀.₇Al₀.₃O₁.₅ on monolayer WS₂", "family": "amorphous insulators on monolayer channels", "design": {"channel": "WS2", "host": "B", "guest": "Al", "share": 0.3, "nitrogen": 0}, "what": "one periodic stack of amorphous B₀.₇Al₀.₃O₁.₅ and monolayer WS₂, with two interfaces", "formula": "Al17W12B39H8O88S24", "method": "A stack is periodic, with one perfect trigonal prismatic sheet of 12 formula units between the two faces of a film of the insulator. The film was melted and quenched alone by the learned potential PET-MAD, with every mass set to 25 u, and four hydrogens on each face, which extra anions balance (two H₂O in an oxide). Restraints kept it within 21 Å, the anions apart, and each hydrogen on an anion near its face. That potential, with D3's dispersion, laid the sheet on the film and set the stack's height. Then r²SCAN+rVV10 relaxed its atoms for up to about eight steps at Γ, and r²SCAN at one other k-point lined up the sheet and the film's middle by the potentials at their atoms. The insulator's edges are medians over 6 cells of the glass alone, which PET-MAD quenched and r²SCAN relaxed. They are from PBE0 with 1/ε∞ of exact exchange, in one snapshot of PET-MAD's zero-point and 300 K vibrations. The sheet is cut from the 2H crystal, as r²SCAN+rVV10 relaxes that. Its edges are the free sheet's in HSE06, each moved as spin–orbit coupling moves r²SCAN's. The code is our DFT code, but for the crystal, the spin–orbit shifts and the glass's ε∞, which are VASP's.", "check_against_measurements": {"summary": "This method failed its check, against 20 barriers for holes by photoemission on MoS₂ and WS₂ of one or more layers. A change of insulator was 1.31 eV off (root mean square), where 0.5 was allowed and predicting no change gives 1.28. The values were 1.0 eV off, and the worst, one each of TiO₂ and ZnO, 2.5 eV. Three changes of channel on silica were 0.95 eV off, against 0.57. Six conduction edges by internal photoemission were from 0.4 eV too low to 1.4 eV too high. These figures are from before hydrogen was tethered to the anions in the melt. The channel's gap, which the barrier for electrons subtracts, is unchecked, as are the density, the permittivity and the bonds.", "properties": {}}, "caveats": ["The barriers rest on the dipoles of the film's faces, which the potential and the assumed amount of hydrogen set, and the standard errors leave that out. The potential feels no long-range field, and nothing keeps a film unpolarised. So a stack's barriers are for the film's middle, between faces whose own can differ by 2 eV. An insulator that is grown on a sheet may meet it quite differently, and its screening of the sheet's gap isn't included.", "A stack has a gap if r²SCAN gives it over 0.3 eV at its one k-point. The others are averaged in, and the mean is unsound if they are the majority.", "By our own rule, a cell is partly crystallised if its cations' strongest Bragg peak is over half a perfect crystal's. Glassy ones have 0.15 to 0.4 of it, and some lie between.", "The hybrid's gaps of these glasses can miss those of real films by about 2 eV either way. Silica's is 9.9 eV against a measured 8.9 (Afanas'ev and Stesmans, 2000).", "The quick quench leaves defects in some films, such as molecules of water, or silicon with under four anions."], "this_stack": {"electron_barrier_ev": 1.928, "hole_barrier_ev": 5.224, "r2scan_gap_at_one_k_point_ev": 2.487}, "mean_of_all_stacks": {"electron_barrier_ev": 2.328, "hole_barrier_ev": 4.826, "percent_with_a_gap": 100.0}, "partly_crystallised": false, "strongest_bragg_peak_of_the_cations": 0.194, "closest_pair_across_without_hydrogen": {"atoms": "S–O", "angstrom": 3.08}, "hydrogens_on_no_anion": 0, "oxygens_with_two_or_more_hydrogens": 1, "quench_ps": 14.7, "structure_from_learned_potential": {"lattice_angstrom": [[10.97, 0.0, 0.0], [-5.485, 9.5, 0.0], [0.0, 0.0, 27.334]], "sites_fractional": [["W", 0.1846, 0.681, 0.0563], ["S", 0.8518, 0.3476, 0.9987], ["S", 0.8497, 0.3464, 0.1129], ["W", 0.3504, 0.014, 0.0555], ["S", 0.0182, 0.6804, 0.9996], ["S", 0.0171, 0.6806, 0.1132], ["W", 0.1841, 0.1805, 0.0558], ["S", 0.8514, 0.8476, 0.9983], ["S", 0.8501, 0.8476, 0.1128], ["W", 0.3514, 0.5137, 0.0561], ["S", 0.018, 0.1818, 0.9992], ["S", 0.0169, 0.1799, 0.1131], ["W", 0.5174, 0.8472, 0.0559], ["S", 0.1844, 0.5139, 0.9994], ["S", 0.1847, 0.5143, 0.1134], ["W", 0.5171, 0.347, 0.0554], ["S", 0.1834, 0.0138, 0.9984], ["S", 0.1838, 0.0141, 0.1129], ["W", 0.6843, 0.6805, 0.0555], ["S", 0.35, 0.347, 0.9985], ["S", 0.3508, 0.3467, 0.113], ["W", 0.8513, 0.0139, 0.0555], ["S", 0.5171, 0.6807, 0.9986], ["S", 0.5184, 0.6814, 0.1128], ["W", 0.6839, 0.1806, 0.0553], ["S", 0.3509, 0.847, 0.9988], ["S", 0.3513, 0.8483, 0.1129], ["W", 0.8507, 0.5137, 0.0559], ["S", 0.5172, 0.1804, 0.9981], ["S", 0.5176, 0.1804, 0.1124], ["W", 0.0171, 0.8472, 0.0558], ["S", 0.6851, 0.5139, 0.9984], ["S", 0.6838, 0.5137, 0.1127], ["W", 0.0176, 0.3471, 0.0563], ["S", 0.6839, 0.0131, 0.9987], ["S", 0.6852, 0.015, 0.1121], ["O", 0.8149, 0.2205, 0.3076], ["O", 0.5203, 0.4211, 0.8348], ["O", 0.6308, 0.3945, 0.5022], ["B", 0.9157, 0.7818, 0.621], ["O", 0.535, 0.8803, 0.2026], ["O", 0.4566, 0.8701, 0.4409], ["O", 0.088, 0.3056, 0.8623], ["Al", 0.9059, 0.8757, 0.3457], ["B", 0.1637, 0.9674, 0.6112], ["O", 0.5802, 0.6256, 0.5301], ["B", 0.3861, 0.8227, 0.3987], ["O", 0.9381, 0.2498, 0.5459], ["O", 0.8569, 0.4914, 0.3739], ["Al", 0.1808, 0.0976, 0.8599], ["O", 0.5972, 0.1628, 0.6434], ["O", 0.716, 0.1365, 0.5034], ["B", 0.1796, 0.8775, 0.8203], ["Al", 0.7108, 0.4342, 0.7132], ["B", 0.4115, 0.9532, 0.7853], ["O", 0.8623, 0.1444, 0.8957], ["Al", 0.6416, 0.2358, 0.5233], ["O", 0.5026, 0.6309, 0.7441], ["O", 0.1948, 0.3558, 0.7618], ["O", 0.8706, 0.0474, 0.4964], ["O", 0.9917, 0.1285, 0.7591], ["O", 0.0878, 0.4638, 0.2763], ["O", 0.4828, 0.7734, 0.5121], ["B", 0.3206, 0.0889, 0.3806], ["O", 0.1731, 0.3456, 0.5819], ["O", 0.068, 0.2691, 0.3504], ["B", 0.7075, 0.9589, 0.6806], ["B", 0.767, 0.1597, 0.868], ["O", 0.9031, 0.5138, 0.6998], ["O", 0.3514, 0.2364, 0.6591], ["O", 0.9374, 0.2767, 0.7093], ["B", 0.1857, 0.4834, 0.598], ["Al", 0.6447, 0.6499, 0.4264], ["O", 0.6415, 0.0375, 0.358], ["O", 0.0544, 0.4903, 0.8921], ["B", 0.1848, 0.4676, 0.7744], ["O", 0.5791, 0.8862, 0.2863], ["O", 0.6228, 0.7902, 0.4425], ["O", 0.651, 0.2475, 0.7246], ["O", 0.2704, 0.5935, 0.5706], ["O", 0.7255, 0.3127, 0.5773], ["B", 0.0543, 0.248, 0.5587], ["O", 0.6809, 0.631, 0.7961], ["B", 0.6062, 0.6937, 0.7806], ["B", 0.9815, 0.6564, 0.684], ["B", 0.1088, 0.0487, 0.4269], ["O", 0.9913, 0.162, 0.2549], ["O", 0.4382, 0.8156, 0.3543], ["O", 0.1865, 0.5189, 0.8203], ["O", 0.1695, 0.216, 0.4204], ["O", 0.7067, 0.4291, 0.7836], ["B", 0.6322, 0.9203, 0.2395], ["O", 0.7931, 0.2339, 0.8262], ["B", 0.0821, 0.6286, 0.8913], ["O", 0.4476, 0.3733, 0.5789], ["B", 0.5622, 0.9208, 0.3319], ["B", 0.5529, 0.1591, 0.6905], ["O", 0.413, 0.084, 0.702], ["B", 0.7372, 0.4684, 0.4691], ["Al", 0.3051, 0.735, 0.5341], ["O", 0.3224, 0.9789, 0.8099], ["O", 0.6302, 0.0868, 0.8874], ["O", 0.4551, 0.5389, 0.6611], ["B", 0.8836, 0.0287, 0.2589], ["B", 0.8212, 0.3831, 0.4043], ["Al", 0.1844, 0.838, 0.3465], ["O", 0.9736, 0.6531, 0.8912], ["O", 0.1626, 0.5435, 0.7375], ["O", 0.7749, 0.7288, 0.3789], ["O", 0.66, 0.4018, 0.6457], ["O", 0.1149, 0.7571, 0.7941], ["O", 0.2407, 0.7719, 0.3994], ["O", 0.4618, 0.1198, 0.5277], ["O", 0.7719, 0.0398, 0.7225], ["O", 0.048, 0.0945, 0.8962], ["O", 0.204, 0.7241, 0.3009], ["Al", 0.5729, 0.8982, 0.7522], ["O", 0.5431, 0.2233, 0.843], ["B", 0.6667, 0.2941, 0.6205], ["B", 0.1067, 0.4362, 0.8591], ["O", 0.555, 0.0403, 0.7825], ["B", 0.566, 0.7338, 0.5424], ["O", 0.7906, 0.2507, 0.3931], ["Al", 0.0297, 0.4475, 0.6914], ["O", 0.8037, 0.3977, 0.4551], ["O", 0.3169, 0.8841, 0.56], ["O", 0.0797, 0.1393, 0.5431], ["B", 0.9077, 0.1555, 0.7303], ["O", 0.193, 0.1601, 0.8001], ["Al", 0.6593, 0.2383, 0.7925], ["Al", 0.4912, 0.4046, 0.6433], ["O", 0.1016, 0.4738, 0.6344], ["O", 0.0021, 0.0318, 0.385], ["O", 0.7868, 0.9554, 0.6426], ["O", 0.8768, 0.9332, 0.2923], ["O", 0.1209, 0.9167, 0.8553], ["O", 0.2044, 0.686, 0.4821], ["O", 0.9021, 0.7037, 0.6612], ["Al", 0.5046, 0.4478, 0.5181], ["O", 0.0378, 0.8646, 0.5954], ["O", 0.3237, 0.0115, 0.3419], ["O", 0.6235, 0.8262, 0.5798], ["B", 0.9962, 0.0556, 0.5028], ["O", 0.7966, 0.7707, 0.6014], ["B", 0.3555, 0.0181, 0.552], ["B", 0.1285, 0.2141, 0.7753], ["B", 0.8354, 0.1443, 0.5152], ["Al", 0.894, 0.6572, 0.3955], ["O", 0.1193, 0.725, 0.6914], ["O", 0.3502, 0.2202, 0.8822], ["B", 0.1512, 0.7202, 0.4448], ["O", 0.3761, 0.8279, 0.7608], ["O", 0.4098, 0.2251, 0.392], ["Al", 0.9926, 0.2851, 0.2951], ["B", 0.529, 0.8145, 0.4634], ["O", 0.2606, 0.0625, 0.5747], ["B", 0.0754, 0.1823, 0.3806], ["Al", 0.2808, 0.2365, 0.5583], ["O", 0.6328, 0.8217, 0.7945], ["O", 0.2049, 0.0099, 0.4121], ["B", 0.9987, 0.18, 0.8858], ["Al", 0.1952, 0.7194, 0.7471], ["B", 0.4631, 0.2885, 0.8543], ["O", 0.7613, 0.5918, 0.4497], ["B", 0.7516, 0.1739, 0.3505], ["O", 0.0515, 0.9995, 0.4732], ["Al", 0.3592, 0.315, 0.4328], ["B", 0.3228, 0.1096, 0.6737], ["O", 0.3389, 0.2983, 0.4979], ["O", 0.4871, 0.4923, 0.438], ["B", 0.7333, 0.8481, 0.6087], ["O", 0.0085, 0.7902, 0.347], ["O", 0.7688, 0.9838, 0.2269], ["O", 0.0281, 0.7104, 0.4392], ["O", 0.2197, 0.7374, 0.8934], ["O", 0.1983, 0.9931, 0.6584], ["B", 0.5074, 0.5512, 0.7067], ["O", 0.5708, 0.4698, 0.7136], ["B", 0.6361, 0.4926, 0.8048], ["O", 0.5696, 0.877, 0.6879], ["H", 0.1408, 0.6168, 0.2936], ["H", 0.1009, 0.4738, 0.2414], ["H", 0.4401, 0.8349, 0.2147], ["H", 0.2965, 0.735, 0.3081], ["H", 0.5334, 0.1476, 0.8654], ["H", 0.006, 0.7522, 0.8834], ["H", 0.2863, 0.7053, 0.8898], ["H", 0.6276, 0.0377, 0.917]]}, "structure_after_r2scan": {"lattice_angstrom": [[10.97, 0.0, 0.0], [-5.485, 9.5, 0.0], [0.0, 0.0, 27.334]], "sites_fractional": [["W", 0.2173, 0.7559, 0.0577], ["S", 0.8843, 0.4225, 0.0002], ["S", 0.884, 0.4225, 0.1151], ["W", 0.3841, 0.0893, 0.0574], ["S", 0.0511, 0.7564, 0.0004], ["S", 0.0507, 0.7559, 0.1151], ["W", 0.2177, 0.256, 0.0575], ["S", 0.884, 0.9222, 0.0001], ["S", 0.8844, 0.9226, 0.1151], ["W", 0.3849, 0.589, 0.058], ["S", 0.0511, 0.2564, 0.0003], ["S", 0.0508, 0.2554, 0.1151], ["W", 0.5505, 0.9222, 0.058], ["S", 0.2182, 0.5888, 0.0009], ["S", 0.2177, 0.5893, 0.1153], ["W", 0.551, 0.4225, 0.0574], ["S", 0.2174, 0.0891, 0.0001], ["S", 0.2177, 0.0893, 0.1149], ["W", 0.7178, 0.756, 0.0577], ["S", 0.3843, 0.4228, 0.0], ["S", 0.3845, 0.422, 0.1151], ["W", 0.8845, 0.089, 0.0576], ["S", 0.5509, 0.7559, 0.0004], ["S", 0.5515, 0.756, 0.1153], ["W", 0.7175, 0.2561, 0.0576], ["S", 0.3841, 0.9222, 0.0001], ["S", 0.3832, 0.9227, 0.1148], ["W", 0.8843, 0.5893, 0.0576], ["S", 0.551, 0.2557, 0.9999], ["S", 0.5507, 0.2557, 0.1149], ["W", 0.0508, 0.9227, 0.0576], ["S", 0.718, 0.5895, 0.0001], ["S", 0.7175, 0.589, 0.1149], ["W", 0.0506, 0.4222, 0.0578], ["S", 0.717, 0.0885, 0.0007], ["S", 0.7182, 0.0897, 0.1148], ["O", 0.8088, 0.1938, 0.312], ["O", 0.5216, 0.4003, 0.8365], ["O", 0.6228, 0.4003, 0.5081], ["B", 0.909, 0.7676, 0.618], ["O", 0.5453, 0.949, 0.2099], ["O", 0.4409, 0.8512, 0.4401], ["O", 0.0865, 0.2908, 0.8608], ["Al", 0.906, 0.8578, 0.3428], ["B", 0.1591, 0.9543, 0.6069], ["O", 0.5617, 0.6156, 0.533], ["B", 0.3706, 0.7973, 0.3981], ["O", 0.9235, 0.2361, 0.5415], ["O", 0.828, 0.464, 0.376], ["Al", 0.1816, 0.0822, 0.8615], ["O", 0.6119, 0.1439, 0.6412], ["O", 0.6974, 0.1132, 0.5021], ["B", 0.1722, 0.8603, 0.8189], ["Al", 0.7047, 0.4113, 0.7118], ["B", 0.4049, 0.9303, 0.7846], ["O", 0.8614, 0.1248, 0.8936], ["Al", 0.6388, 0.2311, 0.5171], ["O", 0.4913, 0.6052, 0.7478], ["O", 0.194, 0.3404, 0.7619], ["O", 0.8441, 0.0138, 0.5027], ["O", 0.9898, 0.1141, 0.7625], ["O", 0.0663, 0.4352, 0.272], ["O", 0.4784, 0.7712, 0.5128], ["B", 0.3104, 0.0599, 0.3864], ["O", 0.1622, 0.3401, 0.5757], ["O", 0.0701, 0.2553, 0.3512], ["B", 0.7091, 0.9421, 0.6829], ["B", 0.765, 0.1338, 0.8649], ["O", 0.896, 0.4935, 0.6972], ["O", 0.3523, 0.2064, 0.6675], ["O", 0.9348, 0.2578, 0.7097], ["B", 0.175, 0.4745, 0.5961], ["Al", 0.6266, 0.6342, 0.4182], ["O", 0.6189, 0.019, 0.3596], ["O", 0.0599, 0.4765, 0.8937], ["B", 0.1797, 0.4502, 0.7736], ["O", 0.5749, 0.8739, 0.2876], ["O", 0.6081, 0.7704, 0.442], ["O", 0.6433, 0.2241, 0.7231], ["O", 0.2637, 0.5916, 0.5723], ["O", 0.7162, 0.2968, 0.5734], ["B", 0.0434, 0.2409, 0.5531], ["O", 0.6774, 0.6083, 0.7962], ["B", 0.6016, 0.6708, 0.7824], ["B", 0.9772, 0.6366, 0.6809], ["B", 0.1009, 0.0287, 0.4285], ["O", 0.9876, 0.1443, 0.255], ["O", 0.4258, 0.7915, 0.3543], ["O", 0.1772, 0.5033, 0.8185], ["O", 0.1638, 0.1953, 0.4219], ["O", 0.6996, 0.4049, 0.7817], ["B", 0.6306, 0.9336, 0.2424], ["O", 0.7906, 0.2088, 0.8229], ["B", 0.0809, 0.6124, 0.892], ["O", 0.4232, 0.3498, 0.5845], ["B", 0.5468, 0.9009, 0.3327], ["B", 0.5576, 0.1313, 0.6873], ["O", 0.4171, 0.0405, 0.6954], ["B", 0.7123, 0.4583, 0.4698], ["Al", 0.2988, 0.7291, 0.5333], ["O", 0.3168, 0.9595, 0.808], ["O", 0.6263, 0.0541, 0.8826], ["O", 0.4211, 0.4981, 0.6669], ["B", 0.8795, 0.009, 0.2574], ["B", 0.7906, 0.3556, 0.406], ["Al", 0.176, 0.8042, 0.3426], ["O", 0.9675, 0.6292, 0.8907], ["O", 0.1569, 0.5237, 0.7357], ["O", 0.769, 0.7168, 0.3757], ["O", 0.6455, 0.3729, 0.6444], ["O", 0.1067, 0.7407, 0.792], ["O", 0.2235, 0.7393, 0.3989], ["O", 0.455, 0.1212, 0.5229], ["O", 0.7709, 0.0221, 0.7245], ["O", 0.0535, 0.0853, 0.8981], ["O", 0.1817, 0.6924, 0.2969], ["Al", 0.565, 0.8719, 0.7535], ["O", 0.5432, 0.201, 0.8428], ["B", 0.6624, 0.2732, 0.6177], ["B", 0.1052, 0.4213, 0.8589], ["O", 0.5485, 0.017, 0.781], ["B", 0.5571, 0.7302, 0.544], ["O", 0.7736, 0.2275, 0.3962], ["Al", 0.0229, 0.427, 0.6908], ["O", 0.7564, 0.3646, 0.4565], ["O", 0.313, 0.8829, 0.5558], ["O", 0.0715, 0.1336, 0.5373], ["B", 0.9061, 0.1389, 0.7327], ["O", 0.1958, 0.148, 0.8018], ["Al", 0.6549, 0.2142, 0.7913], ["Al", 0.4756, 0.3758, 0.6486], ["O", 0.0877, 0.4548, 0.6325], ["O", 0.0033, 0.015, 0.3821], ["O", 0.7883, 0.9441, 0.6436], ["O", 0.8791, 0.9124, 0.2887], ["O", 0.1163, 0.9008, 0.8542], ["O", 0.1922, 0.6673, 0.4831], ["O", 0.901, 0.6825, 0.655], ["Al", 0.4977, 0.4402, 0.53], ["O", 0.0275, 0.8603, 0.5921], ["O", 0.3097, 0.9818, 0.3473], ["O", 0.6191, 0.8221, 0.5813], ["B", 0.975, 0.0326, 0.5026], ["O", 0.7855, 0.7548, 0.6016], ["B", 0.3508, 0.0165, 0.547], ["B", 0.1287, 0.2, 0.7775], ["B", 0.8148, 0.1201, 0.5157], ["Al", 0.8798, 0.6374, 0.3946], ["O", 0.1131, 0.7058, 0.6912], ["O", 0.3525, 0.1985, 0.8836], ["B", 0.1358, 0.6926, 0.4441], ["O", 0.3692, 0.8026, 0.7614], ["O", 0.4021, 0.1965, 0.3975], ["Al", 0.9829, 0.2562, 0.2975], ["B", 0.5184, 0.8008, 0.4626], ["O", 0.2508, 0.0554, 0.5705], ["B", 0.0756, 0.1646, 0.3805], ["Al", 0.2657, 0.2258, 0.5539], ["O", 0.6303, 0.8001, 0.7954], ["O", 0.196, 0.9862, 0.419], ["B", 0.0004, 0.1661, 0.8857], ["Al", 0.1875, 0.6979, 0.7472], ["B", 0.4644, 0.2668, 0.8556], ["O", 0.7411, 0.5777, 0.4471], ["B", 0.7363, 0.15, 0.3536], ["O", 0.0233, 0.9738, 0.4715], ["Al", 0.3581, 0.3067, 0.4308], ["B", 0.3256, 0.0754, 0.6726], ["O", 0.3436, 0.3107, 0.4972], ["O", 0.4681, 0.4801, 0.4171], ["B", 0.7292, 0.8384, 0.6093], ["O", 0.0026, 0.7674, 0.3478], ["O", 0.7621, 0.9708, 0.2281], ["O", 0.0081, 0.6732, 0.4392], ["O", 0.2156, 0.7263, 0.8931], ["O", 0.2027, 0.9656, 0.6529], ["B", 0.4928, 0.5272, 0.7093], ["O", 0.5769, 0.464, 0.7106], ["B", 0.6338, 0.4703, 0.8053], ["O", 0.5714, 0.8536, 0.6894], ["H", 0.1034, 0.5378, 0.2851], ["H", 0.069, 0.4401, 0.2367], ["H", 0.4509, 0.9151, 0.2212], ["H", 0.2756, 0.7067, 0.2951], ["H", 0.5339, 0.1242, 0.8647], ["H", 0.9959, 0.7278, 0.8846], ["H", 0.286, 0.6989, 0.8963], ["H", 0.6252, 0.0141, 0.9141]]}, "definitions": "The barrier for holes is the channel's valence edge less the insulator's, and that for electrons is the insulator's conduction edge less the channel's. By our own rule, the glass's valence edge passes over one filled level for every 20 anions, which in oxides usually puts it 0.2 to 0.7 eV under the highest, and with nitrogen can put it further. Its conduction edge passes over up to as many empty levels that are spread over fewer than ten atoms.", "run_times": ["r²SCAN and HSE06 on the channel in our DFT code, 2 runs (3 to 12 atoms): 22 to 28 s each on 16 vCPUs (AMD EPYC, Intel Xeon).", "melt, quench and vibrations of the glass with PET-MAD, 6 runs (125 atoms): 2,327 to 3,425 s each on 4 vCPUs (AMD EPYC).", "r²SCAN relaxation of the glass in our DFT code, 6 runs (125 atoms): 206 to 721 s each on 16 vCPUs (AMD EPYC, Intel Xeon).", "levels of the glass in our DFT code, once with HSE06 and twice with dielectric-dependent PBE0, 6 runs (125 atoms): 221 to 334 s each on 16 vCPUs (AMD EPYC).", "melt and quench of the film with PET-MAD, 16 runs (152 atoms): 1,236 to 3,386 s each on 4 vCPUs (AMD EPYC, Intel Xeon).", "relaxation of the sheet on the film with PET-MAD and D3, 16 runs (188 atoms): 321 to 999 s each on 4 vCPUs (AMD EPYC, Intel Xeon).", "r²SCAN+rVV10 relaxation of the stack in our DFT code, 16 runs (188 atoms): 51 to 105 s each on 16 vCPUs (AMD EPYC)."]}